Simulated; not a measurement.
{"title": "First ligand exchange, on β-Si₃N₄(10-10) with 4.5 NH₂ and 4.5 NH per nm²: Hf(NMe₂)₄ binds at N–H and loses NMe₂ as HNMe₂", "sort": "first ligand exchange", "process": "Steps of this sort occur in a precursor's half-cycle of atomic layer deposition. These molecules and this surface are one of many combinations that were calculated for comparison, and need not be a working process.", "equation": "N–H* + Hf(NMe₂)₄ → N–Hf(NMe₂)₃* + HNMe₂", "notation": "A star marks what is bound to the surface. NMe₂ is dimethylamido.", "surface": "β-Si₃N₄(10-10) with 4.5 NH₂ and 4.5 NH per nm²", "molecules": ["Hf(NMe₂)₄, tetrakis(dimethylamido)hafnium (TDMAH)", "HNMe₂, dimethylamine"], "series": [{"series": "on several surfaces: Hf(NMe₂)₄ binds at X–H and loses NMe₂ as HNMe₂", "what_changes": "the surface", "here": "β-Si₃N₄(10-10) with 4.5 NH₂ and 4.5 NH per nm²"}, {"series": "on β-Si₃N₄(10-10) with 4.5 NH₂ and 4.5 NH per nm²: M(NMe₂)₄ binds at N–H and loses NMe₂ as HNMe₂", "what_changes": "the central atom M", "here": "Hf"}, {"series": "on β-Si₃N₄(10-10) with 4.5 NH₂ and 4.5 NH per nm²: HfL₄ binds at N–H and loses L as HL", "what_changes": "the ligand L", "here": "NMe₂"}], "method": {"slab": "The slab was cut from the bulk crystal, with six planes of Si. Its lowest layers are held at the bulk's places, and their cut bonds are capped with H. Its top was annealed with the learned potential PET-MAD-S 1.6, and r²SCAN+rVV10 then chose among several forms. The cell has r²SCAN+rVV10's own lattice constants. For this record DFT relaxed all but the 48 held atoms of the slab's 120 (Si₃₆N₅₄H₃₀), in a periodic cell of 11.56 by 11.56 Å at 98° (1.32 nm²) that is 27.5 Å high.", "dft": "Plane-wave PAW DFT in our DFT code, with a cutoff of 510 eV (around which the plane waves fade out), the Γ point alone, Gaussian smearing of 0.01 eV and a dipole correction. Each gas is one molecule in a box, at the same cutoff. Structures were converged on r²SCAN+rVV10's own forces, to 0.03 eV/Å unless a doubt says otherwise, by our optimiser, in which a learned potential only chooses the next point. Each energy is then a single point with a search for lower electronic states, magnetic ones included. The values in HSE06-D3(BJ), rev-vdW-DF2, RPBE and ωB97M-V are such single points on r²SCAN+rVV10's structures, and not those methods' own minima or saddles. RPBE has no dispersion term, so can put a state that dispersion binds, as it does a large adsorbed molecule, far too high.", "search": "Paths were searched with the potential PET-MAD (PET-MAD-S 1.6, learned from r²SCAN without spin), with D3(BJ) added. From 12 choices of reacting atoms it relaxed 214 poses with the bonds half made, tried to climb from 32 of them to saddles, and drove the bonds from 20 other starts, and found 37 paths, repeats included. The choices were of these sorts: at an NH₂ bonded to one Si, with that group's own hydrogen; at an NH bonded to two Si, with that group's own hydrogen; at an NH₂ bonded to one Si, with the proton of a neighbour, an NH₂ bonded to one Si; at an NH bonded to two Si, with the proton of a neighbour, an NH bonded to two Si; at an NH₂ bonded to one Si, with that group's own hydrogen, from a start that also touches an NH₂ bonded to one Si; at an NH bonded to two Si, with that group's own hydrogen, from a start that also touches an NH bonded to two Si. A second learned potential made 184 further searches for saddles and relaxed 200 poses of the adsorbed gas. The path that is given began as the second potential's proposal. 7 of the lowest paths were then tried in DFT. The record gives one that runs downhill from the gas if there is one, and otherwise the lowest, preferring those without side reactions. Each saddle has a negative curvature in DFT, and was followed down on both sides. A lower path, or another reaction altogether, may exist. Any barrier between the gas and the path's start wasn't searched for in DFT.", "zero_point_terms": "They are harmonic, from the vibrations of 17 atoms at and around the reacting bonds, with all the others held. Each is for r²SCAN+rVV10's own states, and needn't suit a method whose value is between others. None is given for a value whose free molecule isn't wholly among those atoms.", "warnings": "The optimiser's points go through the program's interface for dynamics, which can warn of a trajectory's energy whenever the search jumps to an unrelated structure. A real change of electronic state at a given structure shows against its single point, and is then listed as a doubt."}, "known_errors": ["This sort of step missed our check against measurements. Against 4 measured apparent activation energies, of silanes with silica's OH and of water with Al–CH₃, with zero-point terms added, r²SCAN+rVV10 was off by 0.27 eV on average (31% of their mean size), and too low in 2. On the same structures the error was 0.26 eV (30%) in HSE06-D3(BJ), 0.28 eV (33%) in rev-vdW-DF2, 0.48 eV (56%) in RPBE. Of 5 differences over 0.3 eV between those cases, r²SCAN+rVV10 had the right sign in 3, and was off by 0.45 eV (55%) on average. One reference was measured in supercritical CO₂, and one is our slope through two measured rates. No barrier of a metal precursor, or on a nitride, was checked. As a rough test of energies, one molecule's ligand exchanges in r²SCAN+rVV10 released this share of a whole cycle's measured heat, which includes the film's condensation: 72% for Al₂O₃.", "In 97 random steps of this kind, searched with one potential, a second search with twice the tries found a path more than 0.1 eV lower, or one with no barrier, in 16, where barriers averaged 0.9 eV. Three slower ones hadn't ended, and neither search can find a mechanism that wasn't among its routes.", "On our structures, mostly of non-metals, VASP's single points repeated 133 of r²SCAN+rVV10's barriers to 0.008 eV on average (1% of their mean size), and 159 reaction energies to 0.012 eV (1%). A finer k-mesh moved such values by under 0.01 eV on average (under 1%), and by 0.17 eV at most.", "Energies are electronic ones, extrapolated to no smearing, with no zero-point, thermal or entropy terms and no spin–orbit coupling. They hold for this slab and coverage, and the slab's size wasn't varied for this case."], "reacting_bonds": {"site_and_mechanism": "at an NH₂ bonded to one Si, with that group's own hydrogen", "bonds_to_form": ["H115–N123", "Hf121–N103"], "bonds_to_break": ["N103–H115"], "bonds_free_to_break_or_stay": ["Hf121–N123"]}, "outcome": "One saddle was found on the path. The path's largest rise is from the path's end to the products apart.", "values": [{"quantity": "barrier", "definition": "The energy of the saddle less that of the adsorbed complex. The path itself starts 0.21 eV above the latter, and no barrier between those two was calculated.", "eV": {"r²SCAN+rVV10": 0.41, "HSE06-D3(BJ)": 0.35, "rev-vdW-DF2": 0.35, "RPBE": 0.35, "ωB97M-V": 0.5}, "agreement": "The slab's 4 methods with dispersion span 0.15 eV, or 37% of r²SCAN+rVV10's value.", "zero_point_term_to_add_eV": {"r²SCAN+rVV10": -0.12}}, {"quantity": "saddle's energy from the gas", "definition": "The energy of the saddle less that of the reactants apart. It's negative where the saddle lies below the gas's level.", "eV": {"r²SCAN+rVV10": -0.78, "HSE06-D3(BJ)": -0.91, "rev-vdW-DF2": -0.57, "RPBE": 1.4, "ωB97M-V": -0.87}, "agreement": "The slab's 4 methods with dispersion agree on the sign, and span 0.34 eV, or 44% of r²SCAN+rVV10's value. RPBE, without dispersion, has the opposite sign to r²SCAN+rVV10."}, {"quantity": "reverse barrier", "definition": "The energy of the saddle less that of the path's end.", "eV": {"r²SCAN+rVV10": 0.76, "HSE06-D3(BJ)": 0.81, "rev-vdW-DF2": 0.74, "RPBE": 0.74, "ωB97M-V": 0.86}, "agreement": "The slab's 4 methods with dispersion span 0.12 eV, or 16% of r²SCAN+rVV10's value.", "zero_point_term_to_add_eV": {"r²SCAN+rVV10": -0.15}}, {"quantity": "largest rise", "definition": "Each method's own largest rise from one state to a later one, between the reactants and the products, among the states that it calculated. In r²SCAN+rVV10 it's from the path's end to the products apart.", "eV": {"r²SCAN+rVV10": 0.77, "HSE06-D3(BJ)": 0.8, "rev-vdW-DF2": 0.73, "RPBE": 1.4, "ωB97M-V": 0.8}, "agreement": "The slab's 4 methods with dispersion span 0.07 eV, or 9% of r²SCAN+rVV10's value.", "zero_point_term_to_add_eV": {"r²SCAN+rVV10": -0.05}}, {"quantity": "adsorption energy", "definition": "The energy of the adsorbed complex less that of the reactants apart. It's negative where the gas binds, before it reacts. Places near the reacting sites were searched, and DFT also began from the lowest pose of a separate search over the whole face.", "eV": {"r²SCAN+rVV10": -1.19, "HSE06-D3(BJ)": -1.26, "rev-vdW-DF2": -0.92, "RPBE": 1.05, "ωB97M-V": -1.37}, "agreement": "The slab's 4 methods with dispersion agree on the sign, and span 0.45 eV, or 38% of r²SCAN+rVV10's value. RPBE, without dispersion, has the opposite sign to r²SCAN+rVV10."}, {"quantity": "reaction energy", "definition": "The energy of the products apart less that of the reactants apart. It's negative where the step releases energy. The surface after was relaxed from this path's end, and may not be in its lowest form.", "eV": {"r²SCAN+rVV10": -0.77, "HSE06-D3(BJ)": -0.92, "rev-vdW-DF2": -0.58, "RPBE": 0.56, "ωB97M-V": -0.92}, "agreement": "The slab's 4 methods with dispersion agree on the sign, and span 0.34 eV, or 44% of r²SCAN+rVV10's value. RPBE, without dispersion, has the opposite sign to r²SCAN+rVV10."}, {"quantity": "reaction energy to the lowest product found", "definition": "The same equation's energy, to the lowest product of a separate search over sites and conformers, which a learned potential proposed and DFT relaxed. No path to that product was calculated. This case's series take this value. Its route or site, before it relaxed: at an NH₂ bonded to one Si, with the proton of a neighbour, an NH₂ bonded to one Si. In it N103 is bonded to H115, Si79 and Hf121; N105 is bonded to H113, H112, Si81 and Hf121; H113 is bonded to N105; Hf121 is bonded to N150, N141, N123, N103 and N105.", "eV": {"r²SCAN+rVV10": -1.05, "HSE06-D3(BJ)": -1.22, "rev-vdW-DF2": -0.85, "RPBE": 0.4, "ωB97M-V": -1.22}, "agreement": "The slab's 4 methods with dispersion agree on the sign, and span 0.37 eV, or 35% of r²SCAN+rVV10's value. RPBE, without dispersion, has the opposite sign to r²SCAN+rVV10."}, {"quantity": "reaction energy before anything leaves", "definition": "The energy of the path's end less that of the reactants apart.", "eV": {"r²SCAN+rVV10": -1.54, "HSE06-D3(BJ)": -1.72, "rev-vdW-DF2": -1.31, "RPBE": 0.67, "ωB97M-V": -1.73}, "agreement": "The slab's 4 methods with dispersion agree on the sign, and span 0.42 eV, or 27% of r²SCAN+rVV10's value. RPBE, without dispersion, has the opposite sign to r²SCAN+rVV10."}, {"quantity": "desorption energy of what leaves", "definition": "The energy of the products apart less that of the path's end. It includes the surface's relaxation afterwards, and no barrier to it was searched for.", "eV": {"r²SCAN+rVV10": 0.77, "HSE06-D3(BJ)": 0.8, "rev-vdW-DF2": 0.73, "RPBE": -0.11, "ωB97M-V": 0.8}, "agreement": "The slab's 4 methods with dispersion agree on the sign, and span 0.07 eV, or 9% of r²SCAN+rVV10's value. RPBE, without dispersion, has the opposite sign to r²SCAN+rVV10.", "zero_point_term_to_add_eV": {"r²SCAN+rVV10": -0.05}}], "rate_constants": {"about": "log₁₀ of rates in s⁻¹ over one saddle at one site, by harmonic transition-state theory. Each takes its method's energies, and r²SCAN+rVV10's quantum vibrations of the atoms that the zero-point terms cover, with those under 50 cm⁻¹ raised to that. The spread is that of the methods with dispersion. It isn't the whole error, since tunnelling, other paths, anharmonic motion and the other atoms' entropy are left out. None is given where a barrier is too low for the theory, or from a molecule that the method binds by under 3kT. They haven't been checked against measurements, and aren't rates of growth or etching.", "tables": [{"of": "From the adsorbed complex over the saddle. The molecule can desorb instead, so this doesn't rank gases by how readily they react. Another stretch of the step rises by more than this barrier, so the whole step can be slower.", "rates": [{"celsius": 100, "log10_per_second": {"r²SCAN+rVV10": 9.1, "HSE06-D3(BJ)": 9.8, "rev-vdW-DF2": 9.8, "RPBE": null, "ωB97M-V": 7.8}, "spread_in_decades": 2.0}, {"celsius": 200, "log10_per_second": {"r²SCAN+rVV10": 9.9, "HSE06-D3(BJ)": 10.5, "rev-vdW-DF2": 10.5, "RPBE": null, "ωB97M-V": 8.9}, "spread_in_decades": 1.6}, {"celsius": 300, "log10_per_second": {"r²SCAN+rVV10": 10.4, "HSE06-D3(BJ)": 11.0, "rev-vdW-DF2": 10.9, "RPBE": null, "ωB97M-V": 9.7}, "spread_in_decades": 1.3}, {"celsius": 400, "log10_per_second": {"r²SCAN+rVV10": 10.8, "HSE06-D3(BJ)": 11.3, "rev-vdW-DF2": 11.2, "RPBE": null, "ωB97M-V": 10.2}, "spread_in_decades": 1.1}]}, {"of": "Backwards from the path's end over the saddle. The molecule can desorb instead, so this doesn't rank gases by how readily they react.", "rates": [{"celsius": 100, "log10_per_second": {"r²SCAN+rVV10": 4.1, "HSE06-D3(BJ)": 3.4, "rev-vdW-DF2": 4.3, "RPBE": null, "ωB97M-V": 2.8}, "spread_in_decades": 1.5}, {"celsius": 200, "log10_per_second": {"r²SCAN+rVV10": 5.8, "HSE06-D3(BJ)": 5.3, "rev-vdW-DF2": 6.0, "RPBE": null, "ωB97M-V": 4.8}, "spread_in_decades": 1.2}, {"celsius": 300, "log10_per_second": {"r²SCAN+rVV10": 7.0, "HSE06-D3(BJ)": 6.5, "rev-vdW-DF2": 7.1, "RPBE": null, "ωB97M-V": 6.1}, "spread_in_decades": 1.0}, {"celsius": 400, "log10_per_second": {"r²SCAN+rVV10": 7.8, "HSE06-D3(BJ)": 7.4, "rev-vdW-DF2": 7.9, "RPBE": null, "ωB97M-V": 7.1}, "spread_in_decades": 0.8}]}]}, "states": {"about": "All of these are r²SCAN+rVV10's, unless a key names another method. An atom's number is its place in the cell, and a bonded neighbour is any atom within about 1.3 times the sum of the covalent radii, which at a saddle can be a mere contact. Energies count from the surface before the step, with any arriving gas far away. An imaginary wavenumber is from DFT's curvature along a direction that the optimiser's model gave, so its size is a lower limit. Stiff vibrations are the harmonic ones above 1300 cm⁻¹, of the atoms around the reacting bonds alone. A slab's gap and edges are those of the whole thin slab at its k-points, surface states and underside included, so they aren't the material's own. Where a molecule has no bound empty level, its LUMO is a state of its box. The dipole is the whole cell's, and is positive where its positive end is on top.", "in_order": [{"state": "the surface before the step", "is": "a minimum", "lengths_Å": {"N103–H115": 1.01}, "stiff_vibrations_per_cm": [1598, 3451, 3557], "bonded_neighbours_Å": {"N103": "H115 1.01, H113 1.02, Si79 1.73", "H115": "N103 1.01"}, "bader_charges_e": {"N103": -1.57, "H115": 0.35}, "gap_eV": {"r²SCAN+rVV10": 4.13, "HSE06-D3(BJ)": 4.72}, "band_edges_from_the_vacuum_eV": {"r²SCAN+rVV10": {"highest_filled": -4.83, "lowest_empty": -0.71}, "HSE06-D3(BJ)": {"highest_filled": -5.48, "lowest_empty": -0.76}}, "dipole_e_Å": 0.65}, {"state": "the arriving gas", "is": "a molecule of HfC₈H₂₄N₄", "lengths_Å": {"Hf121–N123": 2.03}, "bonded_neighbours_Å": {"Hf121": "N150 2.03, N123 2.03, N132 2.03, N141 2.04", "N123": "C124 1.44, C122 1.45, Hf121 2.03"}, "bader_charges_e": {"Hf121": 2.4, "N123": -1.27}, "homo_lumo_gap_eV": {"r²SCAN+rVV10": 4.44, "HSE06-D3(BJ)": 4.79}}, {"state": "the adsorbed complex", "is": "a minimum off the path, the lowest that was found with the gas whole, which may lie at another site", "energy_eV": -1.19, "lengths_Å": {"Hf121–N123": 2.08, "Hf121–N103": 2.4, "Hf121–N105": 2.4}, "bonded_neighbours_Å": {"N103": "H115 1.02, H113 1.02, Si79 1.75, Hf121 2.40", "N105": "H117 1.02, H112 1.03, Si81 1.75, Hf121 2.40", "Hf121": "N150 2.08, N123 2.08, N141 2.14, N132 2.18, N103 2.40, N105 2.40", "N123": "C122 1.44, C124 1.45, Hf121 2.08"}, "bader_charges_e": {"N103": -1.6, "N105": -1.61, "Hf121": 2.53, "N123": -1.25, "sum over the atoms from the gas": -0.1}, "gap_eV": {"r²SCAN+rVV10": 2.61, "HSE06-D3(BJ)": 3.34}, "dipole_e_Å": -0.09, "other_bonds_since_the_reactants": "N105–Hf121 formed"}, {"state": "the path's start", "is": "a minimum", "energy_eV": -0.97, "lengths_Å": {"H115–N123": 2.21, "Hf121–N103": 2.41, "N103–H115": 1.02, "Hf121–N123": 2.19}, "bonded_neighbours_Å": {"N103": "H115 1.02, H113 1.03, Si79 1.76, Hf121 2.41", "H115": "N103 1.02", "Hf121": "N141 2.07, N150 2.08, N132 2.16, N123 2.19, N104 2.40, N103 2.41", "N123": "C122 1.44, C124 1.45, Hf121 2.19"}, "bader_charges_e": {"N103": -1.62, "H115": 0.4, "Hf121": 2.53, "N123": -1.24, "sum over the atoms from the gas": -0.1}, "gap_eV": {"r²SCAN+rVV10": 2.62, "HSE06-D3(BJ)": 3.32}, "dipole_e_Å": -0.05, "other_bonds_since_the_reactants": "N104–Hf121 formed"}, {"state": "the saddle", "is": "a saddle", "energy_eV": -0.78, "lengths_Å": {"H115–N123": 1.48, "Hf121–N103": 2.32, "N103–H115": 1.17, "Hf121–N123": 2.43}, "angles_deg": {"N103–H115–N123": 152, "Hf121–N123–H115": 68, "H115–N103–Hf121": 75, "N123–Hf121–N103": 65}, "imaginary_wavenumber_per_cm": 470, "bonded_neighbours_Å": {"N103": "H113 1.03, H115 1.17, Si79 1.72, Hf121 2.32", "H115": "N103 1.17, Hf121 2.31", "Hf121": "N141 2.06, N150 2.06, N132 2.11, N103 2.32, N104 2.37, N123 2.43, H115 2.31", "N123": "C122 1.44, C124 1.45, Hf121 2.43"}, "bader_charges_e": {"N103": -1.78, "H115": 0.48, "Hf121": 2.53, "N123": -1.21}, "gap_eV": {"r²SCAN+rVV10": 2.92, "HSE06-D3(BJ)": 3.62}, "dipole_e_Å": 0.13, "other_bonds_since_the_reactants": "N104–Hf121 formed"}, {"state": "the path's end", "is": "a minimum", "energy_eV": -1.54, "lengths_Å": {"H115–N123": 1.02, "Hf121–N103": 2.12, "N103–H115": 3.07, "Hf121–N123": 3.86}, "bonded_neighbours_Å": {"N103": "H113 1.02, Si79 1.69, Hf121 2.12", "H115": "N123 1.02", "Hf121": "N150 2.07, N132 2.07, N141 2.08, N103 2.12, N104 2.33", "N123": "H115 1.02, C122 1.46, C124 1.46"}, "bader_charges_e": {"N103": -1.85, "H115": 0.36, "Hf121": 2.48, "N123": -1.06}, "gap_eV": {"r²SCAN+rVV10": 3.17, "HSE06-D3(BJ)": 3.81}, "dipole_e_Å": 0.35, "other_bonds_since_the_reactants": "N104–Hf121 formed"}, {"state": "the surface after the step", "is": "a minimum", "lengths_Å": {"Hf121–N103": 2.11}, "stiff_vibrations_per_cm": [3362], "bonded_neighbours_Å": {"N103": "H113 1.02, Si79 1.70, Hf121 2.11", "Hf121": "N150 2.06, N132 2.07, N141 2.08, N103 2.11, N104 2.36"}, "bader_charges_e": {"N103": -1.86, "Hf121": 2.48}, "gap_eV": {"r²SCAN+rVV10": 3.21, "HSE06-D3(BJ)": 3.82}, "band_edges_from_the_vacuum_eV": {"r²SCAN+rVV10": {"highest_filled": -4.41, "lowest_empty": -1.2}, "HSE06-D3(BJ)": {"highest_filled": -5.01, "lowest_empty": -1.19}}, "dipole_e_Å": 0.37, "other_bonds_since_the_reactants": "N104–Hf121 formed"}, {"state": "the leaving gas", "is": "a molecule of C₂H₇N", "lengths_Å": {"H115–N123": 1.01}, "bonded_neighbours_Å": {"H115": "N123 1.01", "N123": "H115 1.01, C122 1.45, C124 1.45"}, "bader_charges_e": {"H115": 0.34, "N123": -1.03}, "homo_lumo_gap_eV": {"r²SCAN+rVV10": 5.15, "HSE06-D3(BJ)": 5.6}}]}, "structures": {"about": "Positions in Å of the reacting groups and the atoms that hold them, with the vacuum along +z. The slab is periodic in its plane, so two bonded atoms may be printed a cell apart. The minima and saddles are r²SCAN+rVV10's.", "the path's start": "Si79 1.33 9.20 12.85; N103 1.19 9.06 14.59; N104 3.45 7.20 14.59; H113 0.23 9.36 14.81; H115 1.77 9.78 15.05; Hf121 1.88 7.59 16.37; C122 4.03 10.10 15.74; N123 3.24 9.28 16.62; C124 3.46 9.73 17.98; H125 3.82 11.18 15.86; H126 5.12 10.00 15.90; H127 3.83 9.87 14.68; H128 4.52 9.69 18.26; H129 2.91 9.10 18.69; H130 3.13 10.77 18.13; C131 1.34 4.58 15.40; N132 0.78 5.90 15.57; C133 -0.64 5.78 15.78; H134 0.86 4.02 14.57; H135 2.42 4.63 15.18; H136 1.22 3.95 16.30; H137 -1.12 6.75 15.83; H138 -0.89 5.24 16.72; H139 -1.14 5.20 14.97; C140 4.50 6.57 17.86; N141 3.09 6.43 17.59; C142 2.54 5.32 18.34; H143 4.91 7.42 17.29; H144 5.06 5.66 17.58; H145 4.71 6.75 18.92; H146 1.47 5.22 18.17; H147 3.02 4.36 18.06; H148 2.70 5.44 19.42; C149 0.49 8.04 19.10; N150 0.38 8.20 17.66; C151 -0.88 8.84 17.36; H152 1.42 7.54 19.37; H153 0.46 9.01 19.63; H154 -0.34 7.43 19.50; H155 -1.04 8.94 16.29; H156 -1.73 8.28 17.78; H157 -0.93 9.86 17.78", "the saddle": "Si79 1.32 9.20 12.87; N103 1.23 9.04 14.58; N104 3.44 7.21 14.58; H113 0.33 9.46 14.86; H115 2.05 9.58 15.22; Hf121 1.79 7.52 16.24; C122 4.32 10.09 15.93; N123 3.01 9.62 16.34; C124 2.56 10.47 17.43; H125 4.30 11.15 15.60; H126 5.07 10.03 16.73; H127 4.73 9.52 15.08; H128 3.14 10.31 18.35; H129 1.51 10.28 17.65; H130 2.67 11.54 17.18; C131 1.65 4.48 15.42; N132 0.90 5.69 15.68; C133 -0.46 5.33 15.98; H134 1.15 3.86 14.66; H135 2.66 4.70 15.05; H136 1.75 3.86 16.32; H137 -1.08 6.20 16.16; H138 -0.53 4.69 16.88; H139 -0.92 4.75 15.16; C140 4.42 7.16 18.00; N141 3.09 6.75 17.65; C142 2.68 5.62 18.45; H143 4.74 8.01 17.40; H144 5.15 6.34 17.86; H145 4.49 7.46 19.06; H146 1.66 5.31 18.20; H147 3.34 4.75 18.31; H148 2.70 5.86 19.52; C149 0.28 8.21 18.85; N150 0.20 8.16 17.40; C151 -1.11 8.59 16.97; H152 1.27 7.92 19.19; H153 0.07 9.22 19.23; H154 -0.46 7.53 19.31; H155 -1.23 8.51 15.89; H156 -1.90 7.97 17.44; H157 -1.32 9.63 17.26", "the path's end": "Si79 1.32 9.17 12.92; N103 1.27 8.95 14.60; N104 3.48 7.32 14.57; H113 0.43 9.43 14.93; H115 3.96 10.42 14.71; Hf121 1.63 7.40 15.99; C122 5.76 10.53 15.65; N123 4.39 10.06 15.56; C124 3.60 10.49 16.71; H125 5.84 11.62 15.73; H126 6.24 10.09 16.53; H127 6.34 10.21 14.78; H128 3.96 9.99 17.61; H129 2.55 10.22 16.56; H130 3.67 11.58 16.89; C131 0.95 4.41 15.67; N132 0.45 5.76 15.52; C133 -0.99 5.77 15.53; H134 0.66 3.76 14.83; H135 2.05 4.41 15.71; H136 0.59 3.93 16.60; H137 -1.37 6.78 15.34; H138 -1.41 5.43 16.49; H139 -1.41 5.12 14.74; C140 4.51 6.97 17.50; N141 3.11 6.72 17.28; C142 2.59 5.85 18.32; H143 4.92 7.64 16.74; H144 5.11 6.04 17.48; H145 4.70 7.43 18.48; H146 1.51 5.70 18.20; H147 3.07 4.86 18.30; H148 2.75 6.26 19.33; C149 1.14 8.81 18.79; N150 0.62 8.39 17.51; C151 -0.72 8.92 17.32; H152 2.15 8.44 18.93; H153 1.15 9.91 18.88; H154 0.52 8.43 19.62; H155 -1.12 8.69 16.33; H156 -1.42 8.52 18.07; H157 -0.74 10.02 17.42"}, "run_times": ["search for the step's paths with the learned potential PET-MAD and D3(BJ) (157 atoms): 8,580 s on 16 vCPUs (AMD EPYC).", "first guesses at the step's saddles with the learned potential PET-MAD and D3(BJ) (157 atoms): 814 s on 16 vCPUs (AMD EPYC).", "searches for saddles and their ends with a learned potential, and not DFT, 3 runs (157 atoms): 19 to 478 s each on one shared H100.", "turning groups about their bonds, with no energies: 5 s on 4 vCPUs (AMD EPYC).", "relaxations with a learned potential, and not DFT, 2 runs (147 to 157 atoms): 64 to 87 s each on one shared H100.", "checks of the proposed structures with the learned potential PET-MAD and D3(BJ), 2 runs (157 atoms): 115 to 1,053 s each on 8 vCPUs (AMD EPYC).", "r²SCAN+rVV10 relaxation in our DFT code, with the learned potential PET-MAD choosing the steps, 12 runs (120 to 157 atoms): 52 to 244 s each on 16 vCPUs (AMD EPYC, AMD EPYC 9755, Intel Xeon).", "r²SCAN+rVV10 single point in our DFT code, with a search for lower electronic states, 15 runs (120 to 157 atoms): 54 to 132 s each on 16 vCPUs (AMD EPYC, AMD EPYC 9755).", "r²SCAN+rVV10 relaxation of a molecule in our DFT code, with the learned potential PET-MAD choosing the steps (37 atoms): 147 s on 16 vCPUs (AMD EPYC).", "r²SCAN+rVV10 single point of a molecule in our DFT code, with a search for lower electronic states (37 atoms): 45 s on 16 vCPUs (AMD EPYC).", "r²SCAN+rVV10 search for saddles and their ends in our DFT code, with the learned potential PET-MAD choosing the steps (157 atoms): 2,312 s on 16 vCPUs (Intel Xeon).", "search for the lowest product with the learned potential PET-MAD and D3(BJ) (157 atoms): 749 s on 16 vCPUs (Intel Xeon).", "r²SCAN+rVV10 relaxation of a molecule in our DFT code, with the learned potential PET-MAD choosing the steps, 2 runs (10 atoms): 21 to 43 s each on 8 vCPUs (AMD EPYC).", "r²SCAN+rVV10 single point of a molecule in our DFT code, with a search for lower electronic states, 2 runs (10 atoms): 21 to 29 s each on 8 vCPUs (AMD EPYC).", "rev-vdW-DF2 single point in our DFT code, with a search for lower electronic states, 2 runs (120 to 147 atoms): 50 to 81 s each on 16 vCPUs (AMD EPYC).", "RPBE single point in our DFT code, with a search for lower electronic states, 2 runs (120 to 147 atoms): 27 to 43 s each on 16 vCPUs (AMD EPYC).", "HSE06-D3(BJ) single point in our DFT code, with a search for lower electronic states, 2 runs (120 to 147 atoms): 10 to 12 s each on one H200.", "ωB97M-V single point in our DFT code, with a search for lower electronic states, 2 runs (120 to 147 atoms): 22 to 29 s each on one H200.", "rev-vdW-DF2 single point of a molecule in our DFT code, with a search for lower electronic states (37 atoms): 27 s on 16 vCPUs (AMD EPYC).", "RPBE single point of a molecule in our DFT code, with a search for lower electronic states (37 atoms): 30 s on 16 vCPUs (Intel Xeon).", "HSE06-D3(BJ) single point of a molecule in our DFT code, with a search for lower electronic states (37 atoms): 12 s on one H200.", "ωB97M-V single point of a molecule in our DFT code, with a search for lower electronic states (37 atoms): 19 s on one H200.", "rev-vdW-DF2 single point of a molecule in our DFT code, with a search for lower electronic states (10 atoms): 23 s on 8 vCPUs (AMD EPYC).", "RPBE single point of a molecule in our DFT code, with a search for lower electronic states (10 atoms): 14 s on 8 vCPUs (AMD EPYC).", "HSE06-D3(BJ) single point of a molecule in our DFT code, with a search for lower electronic states (10 atoms): 29 s on 8 vCPUs (AMD EPYC).", "ωB97M-V single point of a molecule in our DFT code, with a search for lower electronic states (10 atoms): 69 s on 8 vCPUs (AMD EPYC).", "rev-vdW-DF2 single points on 5 structures in our DFT code, with a search for lower electronic states (157 atoms): 457 s on 16 vCPUs (AMD EPYC 9755).", "RPBE single points on 5 structures in our DFT code, with a search for lower electronic states (157 atoms): 226 s on 16 vCPUs (AMD EPYC 9755).", "HSE06-D3(BJ) single points on 5 structures in our DFT code, with a search for lower electronic states (157 atoms): 1,754 s on 16 vCPUs (AMD EPYC 9755).", "ωB97M-V single points on 5 structures in our DFT code, with a search for lower electronic states (157 atoms): 7,420 s on 16 vCPUs (AMD EPYC 9755).", "r²SCAN+rVV10 force constants by finite differences in our DFT code, 7 runs (37 to 157 atoms): 239 to 2,045 s each on 16 vCPUs (AMD EPYC, AMD EPYC 9755).", "r²SCAN+rVV10 force constants by finite differences in our DFT code (10 atoms): 218 s on 8 vCPUs (AMD EPYC).", "search for paths from the adsorbed complex with the learned potential PET-MAD and D3(BJ) (157 atoms): 5,333 s on 8 vCPUs (AMD EPYC 9755).", "r²SCAN+rVV10 search for a saddle in our DFT code, with the learned potential PET-MAD choosing the steps, 2 runs (157 atoms): 252 to 270 s each on 16 vCPUs (AMD EPYC 9755)."]}